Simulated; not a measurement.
{"material": "P-62m TaN(11-20) on P4/mmm MnGa(101)", "family": "joints between two conductors", "design": {"substrate": "MnGa", "film": "TaN", "fit": 1}, "method": "One abrupt interface between two stoichiometric slabs in vacuum, at 0 K, with the film strained to the substrate. Indices are on the axes of each space group's standard setting. Each crystal was relaxed beforehand in r²SCAN+rVV10 in VASP. The learned potential PET-MAD ranked its faces and endings, and with D3 chose the arrangement, and but for magnetic metals and some other magnets set the film's thinning and inner displacements and each slab's far face, which DFT holds as they are. r²SCAN+rVV10 in our DFT code (PAW, 480 eV, dipole correction) relaxed up to 6 Å on each side of the interface, and the same atoms of each slab alone, for up to three pairs of endings. The values are those of the pair with the highest work of separation less the cost of its two cuts, which is the potential's less what the bare slabs gain in DFT. That pair's bare film is then compared, by its shape, with a table, made once beforehand, of the substrates that this library's calculations relaxed for the same cut of its face. Here the most like of them lies clearly above the lowest in a cell that tiles this one, of those with no more paired anions. So the film is also started from that lowest slab, strained to fit, and relaxed and run in the same way as the search's. It ends 0.65 J/m² lower, so the work of separation, the film's bare levels and the contact potential are that film's.", "check_against_measurements": {"summary": "The works were compared with published values for 30 pairs. The 6 pairs of solid elements, whose values rest on estimated surface energies, were 0.27 J/m² off (root mean square), but the 24 of a metal on a carbide, nitride or boride, mostly measured as liquid drops and then raised by 28% (the median by which the solid metals' calculated surface energies exceed their liquids' measured surface tensions), were 1.3 J/m² too high on average, and their differences hardly beat predicting none (1.15 against 1.26 J/m²). The work functions of 41 faces, nearly all of elements, were 0.31 eV off, and 0.11 eV too low on average. Works between other compounds, and the distance, are unchecked. About a fifth of the library was added after this comparison: most of its magnets, ordered alloys and semimetals, every crystal of over 24 atoms, and those with Pr, Nd or a noble gas.", "properties": {"work of separation": {"bar": "missed, with an error in a change of 1.18 J/m², against a bar of 0.45 and 1.44 for predicting no change", "least_change_taken_as_resolved": "1.45 J/m²"}, "contact potential": {"bar": "missed, with an error in a change of 0.41 eV, against a bar of 0.30 and 0.82 for predicting no change", "least_change_taken_as_resolved": "0.45 eV"}}}, "warnings": ["r²SCAN often makes a magnetic metal's moments too large, as it may MnGa's.", "Nothing tests how far the two crystals would react in time, or whether this interface could be grown. Other faces, endings or oxygen contents can give very different values."], "caution": "Some of these results are doubtful; see the notes after them.", "substrate": {"formula": "MnGa", "space_group": "P4/mmm", "lattice_lengths_A": [2.766, 2.766, 3.642], "face": "(101)", "cells_in_the_ending": 1, "outer_planes_before_relaxing": "Mn₂Ga₂, Mn₂Ga₂ at 2.2 Å", "on_the_relaxed_bare_face": "each element's outermost atom lies at a depth of 0.0 Å for Ga and 0.2 Å for Mn", "bare_work_function_eV": 4.62}, "film": {"formula": "TaN", "space_group": "P-62m", "lattice_lengths_A": [5.193, 5.193, 2.905], "face": "(11-20)", "cells_in_the_ending": 1, "outer_planes_before_relaxing": "N₂, N at 0.5 Å, Ta₃ at 1.0 Å, N₂ at 2.6 Å", "on_the_relaxed_bare_face": "each element's outermost atom lies at a depth of 0.0 Å for N and 0.6 Å for Ta", "note": "The lattice lengths are the unstrained crystal's, and the bare levels the strained film's.", "bare_work_function_eV": 5.04}, "fit": "1 cell of TaN(11-20) on 1 of MnGa(101), with [0001] along [010], in 25.3 Å² and 54 atoms; the film is strained by +1.7% and −4.8% in the plane and +0.7% along its normal", "values": {"work_of_separation_J_per_m2": null, "shortest_distance_across_A": 1.92, "contact_potential_eV": 0.43}, "standard_errors": {}, "definitions": {"work_of_separation_J_per_m2": "The energy to part the interface into two relaxed slabs, with the film still strained.", "shortest_distance_across_A": "The shortest distance between an atom of the substrate and one of the film.", "contact_potential_eV": "The film's work function less the substrate's, on the bare faces that join."}, "search": ["MnGa ends, before relaxing and in one cell of its face, in Mn₂Ga₂, Mn₂Ga₂ at 2.2 Å", "TaN ends, before relaxing and in one cell of its face, in N₂, N at 0.5 Å, Ta₃ at 1.0 Å, N₂ at 2.6 Å", "MnGa's (101) is (111) on the fcc-like axes that are often used for it", "the potential has no spin, and was given V in place of Mn", "in the search, magnetic MnGa kept its bulk's structure throughout"], "other_endings": [], "bonding": "shortest distance across 1.92 Å (N–Mn, the film's atom first); contacts within 1.17 times their covalent radii and 0.7 Å of both atoms' shortest: N–Mn 7.9 per nm² at 1.92–1.93 Å, Ta–Ga 15.8 per nm² at 3.04–3.25 Å", "magnetism": ["bulk MnGa is antiferromagnetic, with 3.4 µB on Mn, which came lowest from 6 collinear starts in VASP's r²SCAN before it was relaxed, by 32 meV for each magnetic atom; longer and non-collinear orders weren't tried, and the real crystal's may differ", "in our DFT code's spheres, which differ from VASP's, its magnetic atoms nearest the interface have 3.0 µB on Mn, against 3.9 µB on Mn at the bare face; inside the slab they have 3.4 µB on Mn", "MnGa's cells are counted as magnetic ones, and its slab's moments needn't cancel", "with spins started as in the bulk, the joined cell has −0.6 µB, and its parts 0.0"], "moments_of_the_structures_atoms_bohr_magnetons": [3.87, 0.02, -3.87, -0.02, 3.43, -0.0, -3.43, 0.0, 3.43, -0.0, -3.43, 0.0, 3.41, 0.01, -3.39, -0.0, 3.39, -0.01, -3.35, 0.0, 2.98, -0.03, -2.95, 0.02, -0.02, -0.08, -0.08, -0.02, -0.01, -0.01, -0.01, -0.01, -0.01, -0.0, -0.0, -0.0, -0.0, -0.0, -0.0, -0.0, -0.0, -0.0, -0.0, -0.0, -0.0, -0.0, -0.0, 0.0, -0.01, -0.01, 0.01, -0.0, 0.0, 0.0], "structure": {"cell_A": [[2.766, 0.0, 0.0], [0.0, 9.146, 0.0], [0.0, 0.0, 38.4]], "symbols": "Mn Ga Mn Ga Mn Ga Mn Ga Mn Ga Mn Ga Mn Ga Mn Ga Mn Ga Mn Ga Mn Ga Mn Ga Ta Ta Ta N N N Ta Ta Ta N N N Ta Ta Ta N N N Ta Ta Ta N N N Ta Ta Ta N N N", "substrate_atoms": 24, "positions_from_the_learned_potential_A": [[0.0, 0.78, 7.02], [1.38, 7.64, 7.02], [0.0, 5.35, 7.02], [1.38, 3.07, 7.02], [0.0, 2.45, 9.22], [1.38, 0.17, 9.22], [0.0, 7.03, 9.22], [1.38, 4.74, 9.22], [0.0, 4.13, 11.42], [1.38, 1.84, 11.42], [0.0, 8.7, 11.42], [1.38, 6.41, 11.42], [0.0, 5.8, 13.63], [1.38, 3.51, 13.63], [0.0, 1.23, 13.63], [1.38, 8.09, 13.63], [0.0, 7.47, 15.83], [1.38, 5.19, 15.83], [0.0, 2.9, 15.83], [1.38, 0.61, 15.83], [0.0, 0.0, 18.03], [1.38, 6.86, 18.03], [0.0, 4.57, 18.03], [1.38, 2.29, 18.03], [0.0, 6.82, 31.38], [1.38, 0.68, 31.08], [1.38, 3.81, 31.07], [0.0, 2.25, 31.07], [0.0, 8.44, 30.19], [0.0, 5.21, 30.19], [2.77, 2.25, 28.73], [1.38, 5.3, 28.56], [1.38, 8.34, 28.57], [0.0, 6.82, 28.01], [0.0, 3.98, 27.62], [0.0, 0.51, 27.62], [2.77, 6.81, 26.0], [1.38, 0.72, 25.99], [1.38, 3.77, 25.99], [2.77, 2.24, 25.42], [0.0, 8.58, 24.97], [2.76, 5.05, 24.97], [0.0, 2.24, 23.31], [1.38, 5.34, 23.4], [1.38, 8.29, 23.39], [0.0, 6.81, 22.71], [0.0, 4.1, 22.44], [0.0, 0.37, 22.43], [0.0, 6.82, 20.63], [1.38, 0.72, 20.85], [1.38, 3.78, 20.85], [2.77, 2.25, 20.7], [0.0, 8.7, 19.86], [0.0, 4.93, 19.88]], "relaxed_positions_A": [[0.0, 0.78, 7.02], [1.38, 7.64, 7.02], [0.0, 5.35, 7.02], [1.38, 3.07, 7.02], [0.0, 2.45, 9.22], [1.38, 0.17, 9.22], [0.0, 7.03, 9.22], [1.38, 4.74, 9.22], [0.0, 4.13, 11.42], [1.38, 1.84, 11.42], [0.0, 8.7, 11.42], [1.38, 6.41, 11.42], [-0.0, 5.8, 13.64], [1.38, 3.52, 13.63], [-0.0, 1.24, 13.62], [1.38, 8.08, 13.63], [-0.0, 7.47, 15.83], [1.38, 5.18, 15.85], [-0.0, 2.88, 15.83], [1.38, 0.6, 15.81], [-0.0, 0.06, 18.03], [1.38, 6.89, 18.02], [-0.0, 4.6, 18.07], [1.38, 2.32, 18.02], [-0.0, 6.83, 31.46], [1.38, 0.7, 31.15], [1.38, 3.82, 31.15], [-0.0, 2.26, 31.15], [0.0, 8.45, 30.26], [-0.0, 5.22, 30.26], [2.76, 2.26, 28.81], [1.38, 5.31, 28.64], [1.38, 8.35, 28.64], [-0.0, 6.83, 28.08], [-0.0, 3.99, 27.7], [-0.0, 0.52, 27.7], [2.76, 6.82, 26.07], [1.38, 0.73, 26.06], [1.38, 3.78, 26.06], [2.76, 2.25, 25.5], [-0.0, 8.59, 25.05], [2.76, 5.06, 25.05], [-0.0, 2.25, 23.46], [1.38, 5.32, 23.45], [1.38, 8.33, 23.45], [-0.0, 6.82, 22.81], [-0.0, 4.05, 22.48], [-0.0, 0.45, 22.47], [-0.0, 6.84, 20.73], [1.38, 0.73, 20.85], [1.38, 3.78, 20.87], [2.76, 2.26, 20.35], [-0.0, 8.7, 19.9], [-0.0, 4.96, 19.95]], "largest_force_eV_per_A": 0.042}, "notes_on_the_results": {"warnings": ["Real MnGa of this structure is a ferromagnet (arXiv:1309.0298), unlike this order.", "Alone, the slab of TaN has rearranged, moving an atom of Ta by 1.4 Å. Its bare levels are that slab's, and the work is measured against it.", "The joined cell is the search's own, and wasn't started again from the lower bare film, so it may not be the lowest. A lower one would have a higher work, and could have another line-up and dipole.", "The comparison with measurements had each search's own bare slabs and joined cell, so it doesn't test a work that is found this way."], "why_null": "Values of work_of_separation_J_per_m2 that aren't known to be sound are left out."}, "run_times": ["structure search with the learned potential PET-MAD and D3 (54 atoms): 198 s on 16 vCPUs (AMD EPYC).", "r²SCAN+rVV10 relaxation of a slab in our DFT code, 3 runs (24 to 54 atoms): 41 to 366 s each on 16 vCPUs (AMD EPYC).", "r²SCAN+rVV10 single point of a slab in our DFT code, 3 runs (24 to 54 atoms): 34 to 673 s each on 16 vCPUs (AMD EPYC).", "r²SCAN+rVV10 relaxation of the film that starts from the table's slab in our DFT code (30 atoms): 60 s on 16 vCPUs (Intel Xeon).", "r²SCAN+rVV10 single point of the film that starts from the table's slab in our DFT code (30 atoms): 36 s on 16 vCPUs (Intel Xeon)."]}